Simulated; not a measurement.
{"formula": "Sr2MnSbO6", "space_group": "I4/m", "property": "effective masses", "method": {"name": "r²SCAN+U without spin–orbit coupling or phonons, as the bare bands' conductivity masses, averaged over each edge's carriers at 300 K", "program": "The DFT code and BoltzTraP2 26.3.1", "known_error": "We have no test on magnets, whose masses depend strongly on the functional and the U."}, "notes": ["A carrier's mass is the harmonic mean over directions.", "The distance to the next band is the least at one k-point, among the states within 0.1 eV of the edge.", "A density-of-states mass is that of one band with both spins which would hold as many carriers.", "The moments are held in their order, which a real crystal may have lost at 300 K. Another order, even of nearly the same energy, can halve or double a heavy mass.", "These masses can depend strongly on the U, and with the same U two codes differed by a quarter in one of our tests. Real carriers in such a crystal may hop as small polarons, which are left out.", "Coordinates of k are in the reciprocal axes of the conventional cell.", "The remaining notes are on the crystal's structure and ground state.", "In our tests on oxides, the gap in r²SCAN with a U missed measured ones by 0.5 eV on average, and was about as often too wide as too narrow.", "r²SCAN+U can choose the wrong magnetic order, or give one to a crystal that really has none."], "caution": "Some of these results are doubtful; see the notes after them.", "structure": {"cell": {"a": 5.459, "c": 8.385}, "sites": [["Sr", "4d", 0, 0.5, 0.25], ["Mn", "2a", 0, 0, 0], ["Sb", "2b", 0, 0, 0.5], ["O", "4e", 0, 0, 0.2665], ["O", "8h", 0.1999, 0.2915, 0]], "relaxed_in": "r²SCAN+U (U = 1.7 eV on Mn)", "starting_structure": "a calculated one from the Materials Project"}, "values": {"electron_mass_mₑ": 1.1, "electron_masses_by_direction_mₑ": {"in the ab plane": 1.6, "along c": 0.65}, "electron_density_of_states_mass_mₑ": 1.1, "effective_density_of_conduction_states_at_300_K_per_cm3": 3.1e+19, "conduction_bottom_at": "zone-boundary point k = (0.5, 0.5, 0.5)", "distance_to_the_next_conduction_band_of_its_spin_eV": 4.6, "distance_to_the_conduction_bottom_of_the_other_spin_eV": 1.35, "hole_mass_mₑ": 0.87, "hole_masses_by_direction_mₑ": {"in the ab plane": 1.7, "along c": 0.44}, "hole_density_of_states_mass_mₑ": 0.67, "effective_density_of_valence_states_at_300_K_per_cm3": 1.4e+19, "valence_top_at": "Γ", "distance_to_the_next_valence_band_of_its_spin_eV": 1.05, "distance_to_the_valence_top_of_the_other_spin_eV": 1.21}, "ground_state": {"method": "r²SCAN+U", "program": "dft", "energy_above_hull_meV_per_atom": 0, "magnetic_order": "ferromagnetic"}, "notes_on_the_results": {"notes": ["The gap of these bands, 0.81 eV, is well under HSE06's, 2.01, but HSE06 can overstate the gaps of such compounds, so either may be the nearer.", "The remaining notes are on the crystal's structure and ground state.", "The gap depends on the magnetic order: on the k-points of the final runs in r²SCAN+U, an order with opposed spins at +8.4 meV per Mn has a gap about 0.5 eV wider than the given order's."]}, "run_times": {"this_property": ["r²SCAN+U single point with band energies, 6 runs (10 atoms, 8×8×8 k-mesh, spin-polarised): from 10 s (bands at 69 k-points) to 19 s (bands at 292 k-points) on 16 vCPUs (AMD EPYC), summing to 89 s.", "BoltzTraP2, band interpolation and Boltzmann transport (10 atoms, 2 bands, 648 irreducible k-points): 39 s on 4 vCPUs (AMD EPYC).", "Together these used 26 vCPU-minutes."]}}